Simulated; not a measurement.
{"formula": "MgAg2Au", "space_group": "I-4m2", "property": "electric field gradients and quadrupole couplings", "method": {"name": "r²SCAN", "program": "dft", "known_error": "These runs use's own PAW data, which differ from the ground state's."}, "notes": ["The gradients are for atoms at rest. Vzz is the tensor's principal value of largest size. A coupling is the size of eQVzz/h, for the isotope's tabulated quadrupole moment Q (Stone, IAEA, INDC(NDS)-0833, 2021). A site's number counts its element's sites in the structure's order.", "Spin–orbit coupling is left out, which can move the gradients at and beside Au. In our tests it moved some heavy elements' by next to nothing, and Bi's in Bi₂Se₃ by over half."], "caution": "Some of these results are doubtful; see the notes after them.", "structure": {"cell": {"a": 4.165, "c": 8.007}, "sites": [["Mg", "2a", 0, 0, 0], ["Ag", "2b", 0, 0, 0.5], ["Ag", "2c", 0, 0.5, 0.25], ["Au", "2d", 0, 0.5, 0.75]], "relaxed_in": "r²SCAN", "starting_structure": "a calculated one from the Alexandria database"}, "values": {"sites": {"Mg": {"Vzz_1e21_V_per_m2": -0.04}, "Ag1": {"Vzz_1e21_V_per_m2": -3.87, "asymmetry": 0.0}, "Ag2": {"Vzz_1e21_V_per_m2": 3.9, "asymmetry": 0.0}, "Au": {"Vzz_1e21_V_per_m2": 1.63, "asymmetry": 0.0, "Vzz_axis": "along c", "isotope": "197Au", "quadrupole_coupling_size_MHz": 21.6, "highest_NQR_line_MHz": 10.8}}}, "ground_state": {"method": "r²SCAN", "program": "dft", "energy_above_hull_meV_per_atom": 41, "magnetic_order": "none"}, "notes_on_the_results": {"notes": ["At Au, a coarser mesh of k-points changes the gradient by 21%.", "By Löwdin's projections in the DFT code, Au's d orbitals hold 9.81 electrons, and dxy + dx²−y² − (dxz + dyz)/2 − dz² is 0.00, with z along the axis of Vzz. These counts move charge from anions to cations, so they compare only between sites with like neighbours, and to about 0.03 electron. A positive imbalance makes Vzz more positive, but uneven p orbitals, which aren't counted, often outweigh it.", "The gradient at Au is less sure than the known error says. Those of linear gold(I) were 11 to 38% too small, and those of square-planar gold(III) up to 1.9 mm/s off, most of all where the measured one is near zero.", "At Mg, Ag1 and Ag2, a coarser mesh of k-points may change the gradient by up to a quarter, or by 0.04 × 10²¹ V/m² where it is small.", "At Mg the asymmetry comes out as 0.00, and 25Mg's coupling and highest NQR line as 0.192 and 0.058 MHz. Only Vzz is given as a value, and it shows only that the gradient is near zero, since in a metal so small a one may be mostly the k-mesh's noise."]}, "run_times": {"this_property": ["r²SCAN single point with electric field gradients (4 atoms, 16,000 k-points): 2.2 min on 4 vCPUs (Intel Xeon).", "r²SCAN single point with electric field gradients on a coarser k-mesh as a check (4 atoms, 5,488 k-points): 26 s on 4 vCPUs (Intel Xeon).", "r²SCAN single point (4 atoms, 3,456 k-points): 40 s on 4 vCPUs (Intel Xeon).", "Together these used 13 vCPU-minutes."]}}